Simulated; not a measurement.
{"kind": "a ferroelectric domain wall's energy and its barrier to moving", "material": "ZnO", "phase": "wurtzite (P6₃mc), whose non-polar parent has flat hexagonal layers. That phase is assumed, and needn't be the stable one, nor switch in practice", "condition": "on its own relaxed lattice", "wall": "180° wall on (10-10), the zigzag inversion boundary IDB*", "method": "Plane-wave PAW DFT at 0 K, with no applied field and no zero-point energy, in our DFT code, whose builds are named with the runs below. The main method is r²SCAN+rVV10, on whose forces the structures were relaxed. The periodic cell has 36 sites and two walls, and is 25 Å long. Its first two vectors are the single domain's, and its third was free. The two domains were joined at a plane and relaxed, from 3 starts. The learned potential PET-MAD then relaxed 15 shaken or shifted copies of one wall, and found no other low form that passed our tests. The step is a climbing elastic band of 7 images, on which one wall moves by 2.79 Å to its next like place, everywhere at once. PET-MAD relaxed 4 starting paths, and DFT 1 of them, with steps that the potential proposed. All that was done again in r²SCAN and PBEsol, each from its own relaxed crystal. The values in LDA and HSE06 are single points on the main method's structures, stretched to each one's own lattice, which tend to agree better than separate relaxations would. Our DFT code's energies are on a 4×6×1 k-mesh through Γ, where the relaxations had it shifted, at a cutoff of 540 eV (510 in HSE06). Its search for lower electronic states was on for each of those points, which were closed shells, without spin. A real wall moves far more easily, by small nuclei and with the help of heat.", "numerical_checks": "In a few early wurtzites and PbTiO₃, VASP's wall energies and barriers on the same structures lay within 3% of these. In 19 walls a search three times as wide changed no energy by over 0.1%, and lowered no barrier by over 3.4 mJ/m² (7%). In short cells of 17 wurtzites and PbTiO₃ the RPA's wall energies lay 3 to 14% over r²SCAN's, and its barriers within 9%. In AgI, CuI and CuBr its energies were 25 to 290% higher, and its barriers up to 41%. In nine fluorites its energies lay within 3%, but for the Pbca wall's, which were about 10 mJ/m² (35 to 71%) lower, and its barriers were up to 54% higher. In longer cells GaN's values moved by under 1%, and the energy and barrier of PbTiO₃'s 90° wall by 1.5 and 11%.", "series": ["Domain walls in ZnO, on its own relaxed lattice, changing the wall", "The 180° wall on (10-10), the zigzag inversion boundary IDB*, in bulk ZnO that is strained across its polar axis, changing the biaxial strain", "The 180° wall on (10-10), the zigzag inversion boundary IDB*, in crystals of the wurtzite family on their own lattices, changing the crystal"], "lab_check": "No measured barrier or binding energy was found, nor any directly measured wall energy, so those are unchecked. The main method met five of six marks on walls' structure and gap, which were set beforehand. At GaN's (10-10) wall one domain's Ga layers lie 7.5 pm along c from the other's N layers, against a measured 8 ± 1 (7% less), and the wall expands by 4.7 pm, against 0 ± 4, which is the miss (1.7% of the planes' spacing; Labat et al., doi:10.1021/acsnano.5b03857). That plane is lower than (11-20), as is seen. The gap there is unchanged within 0.4%, where luminescence suggests a fall of 0.55% (arXiv:1607.04036). That met its mark only barely, so small changes of a gap shouldn't be trusted. In GaN with 31% Sc, the steps between facing columns are 2% larger for the metals, and 15% smaller for N, than those imaged in a film that its authors modelled at that share (arXiv:2312.08645).", "doubts": ["Some of these results are doubtful; see the notes after them."], "wall_energy_mJ_per_m2": {"r²SCAN+rVV10": 184.8, "r²SCAN": 167.3, "PBEsol": 161.4, "LDA": 187.8, "HSE06": 145.2}, "barrier_to_one_step_mJ_per_m2": {"r²SCAN+rVV10": 237.4, "r²SCAN": 232.5, "PBEsol": 230.3, "LDA": 256.6, "HSE06": 232.1}, "frame": "The wall lies in the xy plane, with the domain A above it and B below, and a step moves it upwards, so that B grows. From the non-polar parent, A's cations are shifted against its anions towards +x, and B's towards −x, and at a 90° wall both towards +z as well. A row is a line of atoms along x.", "in_r²SCAN+rVV10": {"single_domain": {"lattice_Å": {"a": 3.226, "c": 5.195}, "change_of_polarisation_as_the_wall_passes_by_Berry_phases_µC_per_cm2": 170.3}, "expansion_across_the_wall_pm": 7, "offset_of_A's_cation_lattice_from_B's_along_x_and_y_pm": [70, 0], "rows_across_the_wall": {"columns": "element, height above the wall (Å), shift along x (Å) from the middle of its three anions in the basal plane and the two along c", "rows": ["Zn -4.7 -0.625", "Zn -3.7 -0.630", "Zn -1.9 -0.611", "Zn -0.9 -0.474", "Zn 0.9 0.474", "Zn 1.9 0.611", "Zn 3.7 0.630", "Zn 4.7 0.625", "Zn 6.5 0.626"]}, "bonds_and_charges": {"about": "An ion's neighbours are the counter-ions within 1.27 times the mean of its three shortest bonds.", "in_a_domain": {"Zn": {"ions_by_number_of_neighbours": {"4": 2}, "shortest_mean_longest_bond_Å": [1.964, 1.967, 1.972], "least_and_most_Bader_charge": [1.29, 1.29]}, "O": {"least_and_most_Bader_charge": [-1.29, -1.29]}}, "within_2.9_Å_of_the_wall": {"Zn": {"ions_by_number_of_neighbours": {"4": 4}, "shortest_mean_longest_bond_Å": [1.946, 1.965, 2.027], "least_and_most_Bader_charge": [1.29, 1.29]}, "O": {"least_and_most_Bader_charge": [-1.3, -1.29]}}, "the_same_at_the_top_of_the_step": {"Zn": {"ions_by_number_of_neighbours": {"3": 1, "4": 4}, "shortest_mean_longest_bond_Å": [1.917, 1.959, 2.103], "least_and_most_Bader_charge": [1.28, 1.3]}, "O": {"least_and_most_Bader_charge": [-1.3, -1.29]}}}, "step": {"wall's_area_in_the_cell_Å2": 16.8, "images'_energies_meV": [0, 1, 21, 156, 248, 228, 248, 80, 0], "share_of_the_step's_dipole_by_formal_charges": [0.0, 0.0, 0.05, 0.18, 0.35, 0.51, 0.65, 0.89, 1.0], "furthest_move": "Zn, by 0.64 Å", "order": "The cell's 2 moving rows go one after another."}}, "in_r²SCAN": {"lattice_Å": {"a": 3.236, "c": 5.211}, "change_of_polarisation_as_the_wall_passes_by_Berry_phases_µC_per_cm2": 169.3}, "in_PBEsol": {"lattice_Å": {"a": 3.23, "c": 5.213}, "change_of_polarisation_as_the_wall_passes_by_Berry_phases_µC_per_cm2": 170.6}, "beyond_DFT": {"about": "Single points in a shorter cell, of 20 atoms, on the main method's structures and lattice. The RPA is on r²SCAN's orbitals, at 570 eV with a screening cutoff of 400 eV, and its convergence wasn't tested. Our DFT code warned of large_rpa_mesh_correction.", "wall_energy_and_barrier_mJ_per_m2": {"RPA": [177, 247], "r²SCAN": [171, 233]}}, "band_edges": {"about": "On the k-mesh, with the potentials lined up in the middles of the domains.", "r²SCAN+rVV10": {"gap_of_a_single_domain_eV": 1.213, "gap_of_the_cell_with_walls_eV": 1.2, "shifts_of_its_valence_and_conduction_edges_eV": [0.04, 0.03]}, "HSE06": {"gap_of_a_single_domain_eV": 2.524, "gap_of_the_cell_with_walls_eV": 2.521, "shifts_of_its_valence_and_conduction_edges_eV": [0.03, 0.03]}}, "structure_in_r²SCAN+rVV10": {"about": "The atoms within 5.5 Å of the plane where the domains were joined, in Å.", "cell": [[5.195, 0.0, 0.0], [0.0, 3.226, 0.0], [0.003, 1.611, 25.273]], "atoms": ["Zn -0.269 1.613 -4.677", "O 2.953 1.614 -4.684", "Zn 2.325 0.001 -3.759", "O 0.356 0.000 -3.749", "Zn -0.258 0.000 -1.876", "O 2.961 0.000 -1.895", "Zn 2.368 1.613 -0.981", "O 0.341 1.613 -0.966", "Zn 0.384 1.613 0.997", "O 2.411 1.613 0.981", "Zn 3.010 3.226 1.891", "O -0.209 3.226 1.910", "Zn 0.428 3.226 3.774", "O 2.397 3.226 3.765", "Zn 3.022 1.613 4.693", "O -0.200 1.613 4.699"]}, "notes_on_the_results": {"doubts": ["In r²SCAN: The band didn't fully converge, and the largest force at its top is 0.01 eV/Å.", "In PBEsol: The band didn't fully converge, and the largest force at its top is 0.01 eV/Å. The band may rise 0.02 eV (6% of its height) higher between two of its images."]}, "run_times": ["r²SCAN+rVV10 relaxation of the unit cell in our DFT code, with starts or steps proposed by the learned potential PET-MAD, and its Berry phases (4 atoms): 22 s on 8 vCPUs (AMD EPYC).", "r²SCAN+rVV10 relaxations and elastic bands of a clean wall in our DFT code, with starts or steps proposed by the learned potential PET-MAD, 2 runs (20 to 36 atoms): 127 to 310 s each on 8 vCPUs (AMD EPYC).", "r²SCAN+rVV10 single points in our DFT code, with a search for lower electronic states (36 atoms): 49 s on 8 vCPUs (AMD EPYC).", "LDA relaxation of the unit cell in our DFT code, with starts or steps proposed by the learned potential PET-MAD, and its Berry phases (4 atoms): 22 s on 8 vCPUs (AMD EPYC).", "LDA single points in our DFT code, with a search for lower electronic states (36 atoms): 31 s on 8 vCPUs (AMD EPYC).", "HSE06 relaxation of the unit cell in our DFT code, with starts or steps proposed by the learned potential PET-MAD (4 atoms): 25 s on 8 vCPUs (AMD EPYC).", "HSE06 single points in our DFT code, with a search for lower electronic states (36 atoms): 21 s on one H200.", "r²SCAN relaxation of the unit cell in our DFT code, with starts or steps proposed by the learned potential PET-MAD, and its Berry phases (4 atoms): 23 s on 8 vCPUs (AMD EPYC).", "r²SCAN relaxations and elastic bands of a clean wall in our DFT code, with starts or steps proposed by the learned potential PET-MAD (36 atoms): 419 s on 8 vCPUs (AMD EPYC).", "r²SCAN single points in our DFT code, with a search for lower electronic states (36 atoms): 30 s on 8 vCPUs (AMD EPYC).", "PBEsol relaxation of the unit cell in our DFT code, with starts or steps proposed by the learned potential PET-MAD, and its Berry phases (4 atoms): 19 s on 8 vCPUs (AMD EPYC).", "PBEsol relaxations and elastic bands of a clean wall in our DFT code, with starts or steps proposed by the learned potential PET-MAD (36 atoms): 457 s on 8 vCPUs (AMD EPYC).", "PBEsol single points in our DFT code, with a search for lower electronic states (36 atoms): 30 s on 8 vCPUs (AMD EPYC).", "single point with r²SCAN, then the RPA, in our DFT code (20 atoms): 25 s on one H100.", "single point with r²SCAN, then the RPA, in our DFT code, 2 runs (20 atoms): 22 to 25 s each on one H200."]}